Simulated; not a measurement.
{"formula": "BaLaMgNbO6", "space_group": "F-43m", "property": "electronic permittivity and Born charges", "method": {"name": "HSE06 perturbation theory, with the ions held, on the structure from r²SCAN", "program": "dft", "known_error": "In our tests of HSE06 on 19 crystals without moments, the electronic permittivity was typically 2% from the measured one, and at worst 35% too low."}, "notes": ["The indices and the reflectance, at normal incidence, hold well below the gap and above the vibrations, and the polarisability is by Clausius and Mossotti's relation.", "Tensors have x along a and y in the plane of a and b, and a Born tensor is that of the atom at its site's listed position, with a row for each direction of the field.", "The remaining notes are on the crystal's structure and ground state.", "In a wide-gap oxide of Ti, V, Nb, Ta, Mo or W, the gap in r²SCAN is typically 0 to 15% below the measured edge of absorption, by our tests."], "caution": "Some of these results are doubtful; see the notes after them.", "values": {"electronic_permittivity": 4.38, "refractive_index": 2.09, "principal_refractive_indices": [2.093, 2.093, 2.093], "birefringence": 0.0, "reflectance_below_the_gap": 0.125, "electronic_polarisability_Å3_per_formula_unit": 16.5, "electronic_permittivity_tensor": [[4.38, 0, 0], [0, 4.38, 0], [0, 0, 4.38]], "born_charges_e": [{"site": "Ba", "mean": 2.75}, {"site": "La", "mean": 4.46}, {"site": "Mg", "mean": 2.58}, {"site": "Nb", "mean": 5.95}, {"site": "O", "mean": -2.62, "tensor": [[-3.49, 0, 0], [0, -2.19, -0.16], [0, -0.16, -2.19]]}]}, "structure": {"cell": {"a": 8.046}, "sites": [["Ba", "4a", 0, 0, 0], ["La", "4b", 0.5, 0.5, 0.5], ["Mg", "4c", 0.25, 0.25, 0.25], ["Nb", "4d", 0.75, 0.75, 0.75], ["O", "24g", 0.5042, 0.25, 0.25]], "relaxed_in": "r²SCAN", "starting_structure": "a calculated one from the Alexandria database"}, "ground_state": {"method": "r²SCAN", "program": "dft", "energy_above_hull_meV_per_atom": 61, "magnetic_order": "none"}, "notes_on_the_results": {"notes": ["The structure's stability wasn't tested in HSE06. In r²SCAN a vibration at Γ is imaginary, at 200i cm⁻¹."]}, "run_times": {"this_property": ["HSE06 single point (10 atoms, 3×3×3 k-mesh): 7 s on 16 vCPUs (Intel Xeon).", "HSE06 DFPT permittivity and Born charges with their ground state (10 atoms, 3×3×3 k-mesh, further k-points of its own for the field's response): 21 s on 16 vCPUs (Intel Xeon).", "Together these used 7.5 vCPU-minutes."]}}